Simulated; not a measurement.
{"formula": "Ge3Te2Se", "space_group": "Pmmn", "property": "Seebeck coefficient against doping and temperature", "of": {"carriers": "holes"}, "method": {"name": "Boltzmann equation at a constant relaxation time, on HSE06's bands with spin–orbit coupling, as our own script fitted them to its levels and r²SCAN's", "program": "The DFT code and BoltzTraP2 26.3.1", "known_error": "In our tests on 16 doped crystals with gaps under 1 eV in r²SCAN, it missed 66 measured coefficients by 20 μV/K in the median, and nine in ten by under 70. Our checks add no k-points between the lines that a note describes, so a value can occasionally be off by several times what they show, above all where many bands cross near an edge, as in a supercell."}, "notes": ["The undoped values hang on the gap, and the coefficient above all on the assumption that electrons and holes have the same relaxation time. At 300 K they hold only for a perfect crystal, since a real one's defects can outnumber so few carriers.", "Each mass is that of one parabolic band with as many holes and the same conductivity or Seebeck coefficient. Those are of the holes alone, and count the undoped crystal's own among them.", "The values without an axis are for grains of all orientations side by side.", "While one sign of carrier conducts, the coefficient depends on how the relaxation time changes with energy, and not on its length. The second set of values has scattering in proportion to the density of states, which in doped crystals missed measurements by more, nearly always falling short, and sometimes had the wrong sign.", "Doping only moves the Fermi level in the static crystal's bands, which is crude at 10²¹ per cm³. Phonon drag and polarons are left out, and whether the crystal can be so doped or so heated isn't calculated."], "caution": "The crystal's structure or ground state is in some doubt; see the notes after the results.", "structure": {"origin_choice": 2, "cell": {"a": 4.131, "b": 12.363, "c": 5.924}, "sites": [["Ge", "2a", 0.25, 0.25, 0.2022], ["Ge", "4e", 0.25, 0.5897, 0.236], ["Te", "4e", 0.25, 0.5792, 0.7482], ["Se", "2a", 0.25, 0.25, 0.7727]], "relaxed_in": "r²SCAN+rVV10", "starting_structure": "a calculated one from the Alexandria database"}, "values": {"net_doping_per_cm3": [1e+18, 1e+19, 1e+20, 1e+21], "seebeck_coefficient_microvolt_per_K": {"300 K": [377, 191, 71, 35], "600 K": [413, 296, 148, 65], "900 K": [139, 303, 210, 91]}, "seebeck_coefficient_with_scattering_by_density_of_states_microvolt_per_K": {"300 K": [325, 138, 14, 4], "600 K": [371, 211, 49, -4], "900 K": [254, 242, 92, -1]}, "seebeck_coefficient_by_axis_microvolt_per_K": {"a": {"300 K": [363, 178, 64, 24], "600 K": [421, 276, 127, 46], "900 K": [203, 298, 182, 68]}, "b": {"300 K": [null, 230, 82, 38], "600 K": [424, 331, 171, 73], "900 K": [null, 324, 236, 103]}, "c": {"300 K": [385, 203, 82, 51], "600 K": [346, 325, 181, 85], "900 K": [null, 277, 252, 113]}}, "conductivity_over_relaxation_time_1e18_per_ohm_m_s": {"300 K": [0.2, 2.1, 21, 140], "600 K": [0.24, 2.1, 20, 130], "900 K": [1.2, 2.3, 17, 120]}, "conductivity_over_relaxation_time_by_axis_1e18_per_ohm_m_s": {"a": {"300 K": [0.43, 4.3, 37, 170], "600 K": [0.46, 3.9, 33, 150], "900 K": [1.9, 3.8, 27, 140]}, "b": {"300 K": [null, 1.3, 19, 170], "600 K": [0.19, 1.7, 19, 160], "900 K": [1.2, 2.1, 18, 140]}, "c": {"300 K": [0.054, 0.58, 7.2, 88], "600 K": [0.082, 0.67, 7.3, 80], "900 K": [0.62, 0.93, 7.4, 71]}}, "undoped_seebeck_coefficient_microvolt_per_K": {"300 K": null, "600 K": 128, "900 K": null}, "undoped_seebeck_coefficient_with_scattering_by_density_of_states_microvolt_per_K": {"300 K": null, "600 K": null, "900 K": 247}, "undoped_seebeck_coefficient_by_axis_microvolt_per_K": {"a": {"300 K": 402, "600 K": 258, "900 K": 170}, "b": {"300 K": null, "600 K": null, "900 K": null}, "c": {"300 K": -430, "600 K": null, "900 K": null}}, "undoped_conductivity_over_relaxation_time_1e18_per_ohm_m_s": {"300 K": 0.00033, "600 K": 0.11, "900 K": 1.2}, "undoped_conductivity_over_relaxation_time_by_axis_1e18_per_ohm_m_s": {"a": {"300 K": 0.00056, "600 K": 0.19, "900 K": 1.8}, "b": {"300 K": null, "600 K": 0.098, "900 K": 1.2}, "c": {"300 K": 0.00017, "600 K": 0.055, "900 K": 0.62}}, "undoped_carriers_of_each_sign_per_cm3": {"300 K": 940000000000000.0, "600 K": 3.6e+17, "900 K": 4.2e+18}, "fermi_level_below_the_valence_band_top_eV": {"300 K": [-0.04, 0.03, 0.18, 0.43], "600 K": [-0.14, -0.02, 0.15, 0.42], "900 K": [-0.17, -0.09, 0.1, 0.39]}, "conductivity_mass_in_electron_masses": {"300 K": [0.14, 0.14, 0.13, 0.2], "600 K": [0.14, 0.14, 0.14, 0.22], "900 K": [0.15, 0.15, 0.16, 0.24]}, "seebeck_mass_in_electron_masses": {"300 K": [0.4, 0.41, 0.53, 1.2], "600 K": [0.48, 0.5, 0.64, 1.1], "900 K": [0.64, 0.65, 0.76, 1.1]}, "highest_power_factor_over_relaxation_time_1e10_W_per_m_K2_s": {"300 K": 23, "600 K": 67, "900 K": 110}, "doping_at_that_power_factor_per_cm3": {"300 K": 6e+20, "600 K": 5e+20, "900 K": 5e+20}, "seebeck_coefficient_at_that_power_factor_microvolt_per_K": {"300 K": 48, "600 K": 92, "900 K": 124}, "with_a_coefficient_of_at_least_100_microvolt_per_K": {"highest_power_factor_over_relaxation_time_1e10_W_per_m_K2_s": {"300 K": 9.4, "600 K": 66}, "doping_at_that_power_factor_per_cm3": {"300 K": 4e+19, "600 K": 4e+20}, "seebeck_coefficient_at_that_power_factor_microvolt_per_K": {"300 K": 103, "600 K": 100}}, "gap_of_these_bands_eV": 0.44}, "ground_state": {"method": "r²SCAN+rVV10", "program": "dft", "energy_above_hull_meV_per_atom": 67, "magnetic_order": "none"}, "notes_on_the_results": {"notes": ["The bands are r²SCAN's, corrected by a fit to HSE06's own levels at 50 k-points. Near the edges the fit misses a point that is left out of it by about 8 meV, on average.", "The bands have a gap of 0.44 eV, against a gap of 0.21 eV in r²SCAN with spin–orbit coupling. HSE06 was made self-consistent on a thin k-mesh, which can widen a narrow gap by about 0.05 eV.", "The sums count the calculated bands' states within 1.2 eV of the band edges, with BoltzTraP2's limit on the Fermi function's argument (fd._FD_XMAX) set to 60. For the second set, our script finds the mean squared velocity at each energy in bins of 0.005 meV, on up to eight randomly shifted k-meshes.", "BoltzTraP2 interpolated the bands from 2,063 k-points that symmetry leaves distinct, and misses further points near the edges by about 7 meV. The crystal's lattice planes lie up to 12.4 Å apart, so each k-point near a band edge was put on a line of 12 across the zone, at right angles to those planes. As a check, the sums were repeated with lines of half as many, and with a Fourier series that is smoother from one line to the next, each time with other random shifts. That changes the given tables of Seebeck coefficients and conductivities by 5% or less, with a coefficient's size taken as at least 86 μV/K and at most 500. Any that it changes by over 5%, or doesn't give, is null, as is an axis's coefficient wherever its conductivity is. So is any mass or power factor that rests on one, or itself changes by over 10%, or whose best doping isn't settled.", "The undoped crystal's own electrons and holes change the coefficient by 10 μV/K or more up to 10¹⁸ per cm³ at 600 K and up to 10¹⁹ at 900 K, and the second set's often at heavier doping and lower temperature too. Those values hang on the gap, and on giving electrons and holes the same relaxation time.", "The highest power factor is sought among the dopings of 10¹⁷ to 10²¹ per cm³ that give the coefficient the carriers' own sign, and leave the Fermi level within 0.5 eV of the gap. At 300 and 600 K its coefficient is under 100 μV/K in size, so the carriers' own conduction of heat would leave a poor thermoelectric.", "The remaining notes are on the crystal's structure and ground state.", "Another structure of this formula, one from OQMD in space group P3m1, lies 22 meV per atom below the crystal.", "In r²SCAN+rVV10, a gap as narrow as this crystal's is often half the real one, or less."]}, "run_times": {"this_property": ["r²SCAN single point, 2 runs (12 atoms): 11 s (32 k-points) and 24 s (150 k-points) on 4 vCPUs (AMD EPYC).", "r²SCAN single point with band energies, 2 runs (12 atoms, 72 k-points): 11 s (bands at 67 k-points) and 12 s (bands at 110 k-points) on 16 vCPUs (AMD EPYC).", "r²SCAN single point with band energies, 2 runs (12 atoms, 72 k-points): 22 s (bands at 25 k-points) and 26 s (bands at 45 k-points) on 4 vCPUs (AMD EPYC).", "r²SCAN+SOC single point with band energies, 15 runs (12 atoms, 64 k-points): from 22 s (bands at 8 k-points) to 1.8 min (bands at 65 k-points) on 16 vCPUs, summing to 11 min.", "Gaussian-process model of a hybrid's correction to the bands, 4 runs: 3 to 5 s each on 4 vCPUs (AMD EPYC), summing to 15 s.", "HSE06+SOC single point with band energies, 6 runs (12 atoms, 18 k-points, light settings): from 2.0 min to 3.8 min (both of those: bands at 6 k-points) on 32 vCPUs (Intel Xeon), summing to 16 min.", "r²SCAN+SOC single point with band energies, 17 runs (12 atoms, 64 k-points): from 29 s (bands at 82 k-points) to 8.1 min (bands at 81 k-points) on 16 vCPUs (Intel Xeon), summing to 37 min.", "BoltzTraP2, band interpolation and Boltzmann transport, 3 runs (12 atoms, 13 bands): from 49 s to 90 s (both of those: 2,063 irreducible k-points) on 4 vCPUs (AMD EPYC), summing to 3.6 min.", "Together these used 22 vCPU-hours."]}}